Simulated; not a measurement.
{"formula": "Zr2NiZn16", "space_group": "R3m", "property": "Bader charges", "method": {"name": "r²SCAN, with Bader's analysis of the density", "program": "our DFT code", "known_error": "In our tests on over 100 crystals, our DFT code's and VASP's mean charges of an element differed by 0.01 e in the median, and by about 0.3 e at most, in perchlorates, where our DFT code's match a calculation with all the electrons."}, "notes": ["Sites are numbered by element in the order of the structure's list, and are given only where an element's atoms differ by 0.05 e or more.", "A Bader charge is not an oxidation state: in a salt it's usually smaller, and in an alloy it also counts how the atoms share the space.", "Our own script averages the atoms' charges, and gives any maximum of the density on a bond between two like atoms of a non-metal or metalloid to those atoms.", "Electrons between the atoms, as in an electride, count as an atom's unless the density has a maximum there."], "structure": {"cell": {"a": 8.65, "c": 12.718}, "sites": [["Zr", "3a", 0, 0, 0], ["Zr", "3a", 0, 0, 0.3366], ["Ni", "3a", 0, 0, 0.5625], ["Zn", "3a", 0, 0, 0.7631], ["Zn", "9b", 0.1626, 0.8374, 0.498], ["Zn", "9b", 0.1641, 0.8359, 0.1486], ["Zn", "9b", 0.173, 0.827, 0.8483], ["Zn", "18c", 0.0387, 0.3718, 0.3306]], "relaxed_in": "r²SCAN", "starting_structure": "a calculated one from the Alexandria database"}, "values": {"mean_charges_e": {"Zr": 1.47, "Ni": -0.41, "Zn": -0.16}, "charges_of_unlike_sites_e": {"Zn1": -0.08, "Zn2": -0.11, "Zn3": -0.17, "Zn4": -0.21, "Zn5": -0.17}, "mean_basin_volumes_Å3": {"Zr": 16.6, "Ni": 14.1, "Zn": 14.2}}, "ground_state": {"method": "r²SCAN", "program": "our DFT code", "energy_above_hull_meV_per_atom": 32, "magnetic_order": "none"}, "run_times": {"this_property": ["Our DFT code, r²SCAN single point with Bader charges (19 atoms, 400 k-points): 54 s on 16 vCPUs (Intel Xeon)."]}}